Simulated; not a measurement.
{"formula": "K2PuHfTe4", "space_group": "P2/m", "property": "electric field gradients and quadrupole couplings", "method": {"name": "r²SCAN+rVV10", "program": "dft", "known_error": "In our tests on 74 crystals, none a known magnet or with a U, 83 quadrupole couplings lay typically 10% from the measured ones, but small ones can be far off, and in four salts with nearly degenerate d orbitals Fe's Mössbauer splittings were mostly 1.6 to 3 times too large."}, "notes": ["The gradients are for atoms at rest. Vzz is the tensor's principal value of largest size. A coupling is the size of eQVzz/h, for the isotope's tabulated quadrupole moment Q (Stone, IAEA, INDC(NDS)-0833, 2021). A site's number counts its element's sites in the structure's order.", "Spin–orbit coupling is left out, which can move the gradients at and beside Pu, Hf and Te. In our tests it moved some heavy elements' by next to nothing, and Bi's in Bi₂Se₃ by over half.", "The gradients are those of the magnetic state, whose order, uneven filling of the orbitals or slight distortion can give a site a gradient or an asymmetry that the structure's symmetry forbids. Where it makes a site's atoms differ, the largest is given. An NQR line leaves out the hyperfine field of that order, which would split it.", "The remaining notes are on the crystal's structure and ground state.", "A partly filled 5f shell has several states in r²SCAN, and a calculation can end in one that is up to 0.1 eV per atom above the lowest, with another gap and another ranking of the magnetic orders. In our tests, r²SCAN's volumes for metals with moments on plutonium ran from 6% too small to 10% too large.", "The ground state's moments on plutonium are the spins alone, without the orbital moments that spin–orbit coupling brings. The real moments on plutonium, and their order, may be quite different, and in many such metals they vanish.", "DFT can miss strong correlation in the 5f bands of plutonium, so the real states at the Fermi level may be quite different.", "r²SCAN+rVV10 can give a metal moments that are too large, or that the real one lacks, and can choose the wrong order."], "caution": "Some of these results are doubtful; see the notes after them.", "structure": {"cell": {"a": 7.604, "b": 4.337, "c": 8.525, "beta": 106.76}, "sites": [["K", "1a", 0, 0, 0], ["K", "1e", 0.5, 0.5, 0], ["Pu", "1f", 0, 0.5, 0.5], ["Hf", "1g", 0.5, 0, 0.5], ["Te", "2m", 0.2585, 0, 0.7138], ["Te", "2n", 0.2839, 0.5, 0.2959]], "relaxed_in": "r²SCAN+rVV10", "starting_structure": "a calculated one from the Alexandria database"}, "values": {"sites": {"K1": {"Vzz_1e21_V_per_m2": -0.92, "asymmetry": 0.5, "Vzz_axis": "at 44° to its shortest bond (to Te)", "isotope": "39K", "quadrupole_coupling_size_MHz": 1.34, "highest_NQR_line_MHz": 0.695}, "K2": {"Vzz_1e21_V_per_m2": -1.15, "asymmetry": 0.36, "Vzz_axis": "at 44° to its shortest bond (to Te)", "isotope": "39K", "quadrupole_coupling_size_MHz": 1.68, "highest_NQR_line_MHz": 0.86}, "Pu": {"Vzz_1e21_V_per_m2": null}, "Hf": {"Vzz_1e21_V_per_m2": -6.0, "asymmetry": 0.44, "isotope": "177Hf", "quadrupole_coupling_size_MHz": 489, "highest_NQR_line_MHz": 103}, "Te1": {"Vzz_1e21_V_per_m2": 11.8, "asymmetry": 0.12}, "Te2": {"Vzz_1e21_V_per_m2": -13.1, "asymmetry": 0.39}}}, "ground_state": {"method": "r²SCAN+rVV10", "program": "dft", "energy_above_hull_meV_per_atom": 25, "magnetic_order": "ferromagnetic"}, "notes_on_the_results": {"notes": ["In 10²¹ V/m², Vzz comes out as −14.3 (asymmetry 0.25) at Pu. That isn't given as a value, since the f shell may be partly filled, and this calculation can't be relied on for which of its orbitals are filled.", "At Hf, Te1 and Te2, a coarser mesh of k-points may change the gradient by up to a quarter, or by 0.04 × 10²¹ V/m² where it is small."]}, "run_times": {"this_property": ["r²SCAN+rVV10 single point with electric field gradients, 2 runs (8 atoms, spin-polarised): 3.7 min (704 k-points) and 9.6 min (1,440 k-points) on 16 vCPUs (Intel Xeon)."]}}